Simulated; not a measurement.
{"formula": "AsI3", "space_group": "R-3", "property": "an insulator's gap by GW with its levels iterated, and r²SCAN's screening held", "method": {"name": "evGW₀, starting from the crystal as relaxed in r²SCAN+rVV10", "program": "VASP 6.6.1; our DFT code", "as_run": ["evGW₀, by VASP on top of our DFT code's G₀W₀, on the structure that r²SCAN+rVV10 relaxed in our DFT code, without spin–orbit coupling or phonons. The levels in G are iterated, while the orbitals and the screening stay r²SCAN's."], "by_quantity": ["band gap, least direct gap: evGW₀"], "in_general": "The quasiparticle levels are put back into the Green's function until they reproduce themselves, while the orbitals and the screening stay r²SCAN's. That suits s and p semiconductors, and fails where r²SCAN's bands are poor. Spin–orbit coupling and phonons are left out. On nine simple solids it missed measured gaps, with phonons' effect removed, by 0.1 eV on average and 0.4 at worst. Our DFT code calculates the first step and VASP the further cycles. Our own scripts extrapolate the first step in plane waves and k-points, add the cycles' change, and interpolate onto denser bands."}, "notes": ["evGW₀, by VASP on top of our DFT code's G₀W₀, on the structure that r²SCAN+rVV10 relaxed in our DFT code, without spin–orbit coupling or phonons. The levels in G are iterated, while the orbitals and the screening stay r²SCAN's.", "Spin–orbit coupling on I can narrow the gap by tenths of an eV or more where its p or d states form a band edge, above all a degenerate one."], "values": {"band_gap_by_evGW₀_in_eV": 3.25, "least_direct_gap_by_evGW₀_in_eV": 3.33}, "structure": {"cell": {"a": 7.156, "c": 20.419}, "sites": [["As", "6c", 0, 0, 0.1824], ["I", "18f", 0.0055, 0.3251, 0.7495]], "relaxed_in": "r²SCAN+rVV10", "starting_structure": "a measured one from the Crystallography Open Database"}, "notes_on_the_results": {"notes": ["Band gap by evGW₀: 3.25 eV, indirect, from a point near k = (0.14, −0.07, 1.03) to a point near k = (0, 0, 0.67). At their nearest, the two edges' k-points lie 0.17 Å⁻¹ apart. The least direct gap is 3.33 eV, at a point near k = (0.03, 0, 0.83). Other k-points, in another valley or along a flat band, lie so near an edge in energy that whether the gap is direct is too close to tell. Here k is in the reciprocal axes of the conventional cell.", "Between the two edge states r²SCAN gives a gap of 2.36 eV, one step of GW from it gives 3.11 and evGW₀ gives 3.25.", "One step keeps only the share Z of the correction, 0.76 at the top and 0.76 at the bottom, and iterating the levels restores part of the rest.", "Convergence: the first step is our DFT code's, extrapolated in its k-mesh and basis, with a remainder that is fitted to higher cutoffs in small cells. What the cycles add to it is VASP's, on 8 k-points with the screening cut off at 100 eV. The numerical error is about ±0.08 eV, its largest part from the first step's extrapolations."], "on_the_method": {"caveats": ["The numerical error is about ±0.08 eV, its largest part from the first step's extrapolations."], "uncertainty_of_the_calculation": {"band gap": "0.08 eV"}}}, "run_times": {"this_calculation": ["Our DFT code, G₀W₀@r²SCAN quasiparticle energies with their ground state, 3 runs (8 atoms): from 64 s (4 k-points, 751 bands, 100 eV screening cutoff) to 2.0 min (2×2×2 k-mesh, 751 bands, 100 eV screening cutoff) on 4 vCPUs (AMD EPYC), summing to 4.3 min.", "Our DFT code, G₀W₀@r²SCAN quasiparticle energies with their ground state, 2 runs (8 atoms): 1.8 min (4 k-points, 1,519 bands, 165 eV screening cutoff) and 1.9 min (16 k-points, 751 bands, 100 eV screening cutoff) on 16 vCPUs.", "Our DFT code, G₀W₀@r²SCAN quasiparticle energies with their ground state (8 atoms, 4 k-points, 2,939 bands, 260 eV screening cutoff): 3.8 min on 60 vCPUs (AMD EPYC).", "Our DFT code, r²SCAN+rVV10 single point with band energies (8 atoms, 50 k-points, bands at 2 k-points): 18 s on 4 vCPUs (AMD EPYC)."]}}